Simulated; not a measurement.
{"formula": "Sb2S3", "space_group": "Pnma", "property": "a dopant's or impurity's charge states, levels and formation energy", "of": {"defect": "Bi on Sb's site", "site": ["Sb", "4c", 0.029, 0.25, 0.1735]}, "series": ["Guests on Sb's site in Sb2S3 (Pnma)", "Bi on Sb's site in different crystals"], "results": {"r²SCAN+rVV10": {"method": {"name": "r²SCAN+rVV10 supercell at one k-point, searched from several starting structures in PBEsol, corrected for its size, and set against HSE06's band edges, with the energies of the states that are stable or nearly so from a larger supercell of 120 atoms at four k-points", "program": "VASP 6.6.1 for the supercells and the alignment of the band edges, and our DFT code for the host's permittivities, gap in HSE06 and competing phases, with our own scripts for the search, the relaxations and the size correction", "known_error": "As it's run here, against 16 measured levels of s and p elements on a site (12 in Si or Ge), this method was 0.09 eV off on average, or 7% of the gap (34% at worst), where guessing mid-gap is 31% off. That passed our mark. It gave no value for 2 more. The tests of the method as it's run here weren't blind: the calculation, and our rules for which values count, were refined after results on those cases had been seen, though nothing was fitted to them. Formation energies were checked only for 8 interstitial 3d metals in Si, and were 0.43 eV (16%) from measured ones on average, and mostly too low.", "formation_energies": "They are VASP's, all shifted by under 0.01 eV, which is our DFT code's difference from it on single points at a charge of 0, each with its own elements. That is because VASP's PAW files here are lighter."}, "values": {"host_band_gap_in_HSE06_eV": 1.83, "stable_charges": [2, 0, -2], "further_charges_may_be_stable": true, "transition_levels": [{"charges": "+2/0", "above_valence_band_eV": 0.27, "below_conduction_band_eV": 1.55}, {"charges": "0/-2", "above_valence_band_eV": 1.64, "below_conduction_band_eV": 0.19}], "formation_energy_with_fermi_level_at_valence_band_top_eV": {"+2": -0.55, "0": 0.0, "-2": 3.27}, "formation_energy_with_fermi_level_in_mid_gap_eV": 0.0, "growth_for_these_energies": {"favours_the_defect": "most", "chemical_potentials_from_elements_at_0_K_eV": {"Bi": -0.34, "Sb": 0.0}, "in_equilibrium_with": ["solid Bi₂S₃ from the Materials Project"]}}, "bader_charges": {"method": "Bader's partition of r²SCAN+rVV10's density in our DFT code, on VASP's structures and spins, in units of e. They are usually much smaller than formal charges.", "by_the_cell's_charge": {"+2": {"guest": 1.41, "atom_that_it_replaces": 1.28, "nearest_neighbours": [{"element": "S", "count": 7, "mean_charge": -0.73, "in_the_perfect_crystal": -0.86}]}, "0": {"guest": 1.34, "atom_that_it_replaces": 1.28, "nearest_neighbours": [{"element": "S", "count": 6, "mean_charge": -0.87, "in_the_perfect_crystal": -0.86}]}, "−2": {"guest": 1.32, "atom_that_it_replaces": 1.28, "nearest_neighbours": [{"element": "S", "count": 6, "mean_charge": -0.89, "in_the_perfect_crystal": -0.86}]}}}, "second_code": {"method": "Our DFT code repeated the stable states in r²SCAN+rVV10 as single points on VASP's structures and spins, with its own PAW files and its own energies of the elements. It then searched each for a lower electronic state, with the spin free and the atoms held. The structures, the band edges, any change in a larger supercell and any hydrogen-like estimate are taken from the first calculation, so those aren't checked.", "levels_above_valence_band": {"(+2/0)": {"VASP_eV": 0.27, "dft_eV": 0.27, "difference_as_percent_of_the_gap": -0.3}}, "formation_energy_from_the_elements_in_mid_gap": {"VASP_eV": -0.33, "dft_eV": -0.34, "difference_as_percent": -0.9}, "search_by_charge": {"+2": "It found no state more than 0.05 eV lower.", "0": "It found no state more than 0.05 eV lower.", "−2": "It found no state more than 0.05 eV lower."}}}, "HSE06": {"method": {"name": "HSE06 supercell at one k-point, with the atoms relaxed from where r²SCAN+rVV10 left them after a search in PBEsol, and corrected for its size, with r²SCAN+rVV10's changes of energy in a larger supercell of 120 atoms at four k-points", "program": "Our DFT code, after the semilocal runs in VASP 6.6.1, with our own scripts for the search, the relaxations and the size correction", "known_error": "As it's run here, against 18 measured levels of s and p elements on a site (13 in Si or Ge), this method was 0.08 eV off on average, or 9% of the gap (36% at worst), and mostly too high, where guessing mid-gap is 32% off. That passed our mark. The tests of the method as it's run here weren't blind: the calculation, and our rules for which values count, were refined after results on those cases had been seen, though nothing was fitted to them."}, "values": {"host_band_gap_eV": 1.84, "stable_charges": null, "transition_levels": [{"charges": "+2/0", "above_valence_band_eV": null, "below_conduction_band_eV": null}, {"charges": "0/-2", "above_valence_band_eV": null, "below_conduction_band_eV": null}]}}, "DD-RSH-CAM": {"method": {"name": "DD-RSH-CAM supercell at one k-point, with the atoms relaxed from where r²SCAN+rVV10 left them after a search in PBEsol, and corrected for its size, with r²SCAN+rVV10's changes of energy in a larger supercell of 120 atoms at four k-points", "program": "Our DFT code, after the semilocal runs in VASP 6.6.1, with our own scripts for the search, the relaxations and the size correction", "known_error": "As it's run here, against 16 measured levels of s and p elements on a site (13 in Si or Ge), this method was 0.10 eV off on average, or 10% of the gap (42% at worst), and mostly too high, where guessing mid-gap is 31% off. That passed our mark. It gave no value for 2 more. The tests of the method as it's run here weren't blind: the calculation, and our rules for which values count, were refined after results on those cases had been seen, though nothing was fitted to them."}, "values": {"host_band_gap_eV": 1.81, "stable_charges": null, "transition_levels": [{"charges": "+2/0", "above_valence_band_eV": null, "below_conduction_band_eV": null}, {"charges": "0/-2", "above_valence_band_eV": null, "below_conduction_band_eV": null}]}}}, "agreement": "This defect has settled charges or levels only in r²SCAN+rVV10, so no other functional confirms them.", "formation_energy_from_the_elements_in_mid_gap": {"about": "The guest comes from its element at 0 K, and any atom that it replaces returns to its own, so no compound limits their chemical potentials. The Fermi level is in the middle of HSE06's gap, and each method has its own lowest charge there. The elements have r²SCAN's structures and magnetic orders in each method, but for weak moments and moves worth under 0.05 eV, and any change that r²SCAN found in a larger supercell is added in each. Unless it's noted otherwise, the r²SCAN and rev-vdW-DF2 values are VASP's, shifted by our DFT code's difference from it on single points in r²SCAN. The HSE06 value comes from the same code and supercells as its levels, with no dispersion forces. The rev-vdW-DF2 value comes from single points in VASP on r²SCAN's structures and spins, at each charge within 0.5 eV of the lowest in r²SCAN. HSE06's and rev-vdW-DF2's formation energies haven't been checked against measurements.", "r²SCAN+rVV10": {"program": "VASP, shifted towards our DFT code", "charge": 0, "energy_eV": -0.34}, "HSE06": {"program": "our DFT code", "charge": 0, "energy_eV": -0.25, "by_charge_with_fermi_level_at_valence_band_top_eV": {"0": -0.25}}, "rev-vdW-DF2": {"program": "VASP, shifted towards our DFT code", "charge": 0, "energy_eV": -0.27}, "agreement": {"on_the_sign": "they agree", "spread_eV": 0.09, "spread_as_percent_of_the_mean_size": 31}}, "explaining_quantities": {"about": "These are for the first supercell, and the charges that came out stable, except those whose energy is only an estimate. Each functional relaxes from the last one's structure, and stops once it's predicted to gain under 8 meV more (16 in r²SCAN, after its first step), so distances may be a few hundredths of an Å off its own minimum, or still the last one's. One k-point can split bonds that should be equal, by as much as 6% for a soft centre in a narrow gap, and so a splitting of that size doesn't show a real distortion. A guest's move off its site may be false too. Orbitals are Kohn–Sham ones at the supercell's one k-point, which misses the band edges, and count from that functional's own valence-band top with no correction for the cell's charge, so they aren't transition levels. The nearest atoms needn't all be bonded.", "host_band_edges_on_r²SCAN+rVV10's_structure_with_the_mean_potentials_aligned": {"r²SCAN+rVV10": {"valence_band_top_eV": 0.0, "conduction_band_bottom_eV": 1.45}, "HSE06": {"valence_band_top_eV": -0.23, "conduction_band_bottom_eV": 1.6}}, "host_static_permittivity_in_r²SCAN_principal_values": [11.1, 76.5, 126.2], "r²SCAN+rVV10": {"moments_and_shares": "within VASP's atomic spheres", "nearest_atoms_of_the_replaced_atom_Å": {"S": [2.53, 2.54, 2.55, 3.11, 3.13, 3.16]}, "by_charge": {"+2": {"nearest_atoms_Å": {"S": [2.66, 2.69, 2.8, 2.88, 2.94, 3.15, 3.2]}, "guest_off_its_site_Å": 0.51, "largest_move_of_a_host_atom_Å": 0.89, "the_cell's_moment_μB": 0, "highest_filled_orbital": {"eV": -0.09, "percent_on_the_guest": 0}, "lowest_empty_orbital": {"eV": 1.56, "percent_on_the_guest": 3}}, "0": {"no_atom_moved_in_this_functional": true, "nearest_atoms_Å": {"S": [2.66, 2.67, 2.67, 3.07, 3.09, 3.1]}, "guest_off_its_site_Å": 0.12, "largest_move_of_a_host_atom_Å": 0.09, "the_cell's_moment_μB": 0, "highest_filled_orbital": {"eV": -0.17, "percent_on_the_guest": 0}, "lowest_empty_orbital": {"eV": 1.77, "percent_on_the_guest": 10}}, "-2": {"nearest_atoms_Å": {"S": [2.66, 2.7, 2.7, 3.0, 3.03, 3.09]}, "guest_off_its_site_Å": 0.24, "largest_move_of_a_host_atom_Å": 0.59, "the_cell's_moment_μB": 0, "highest_filled_orbital": {"eV": 0.73, "percent_on_the_guest": 1}, "lowest_empty_orbital": {"eV": 1.66, "percent_on_the_guest": 9}}}}, "HSE06": {"moments_and_shares": "Hirshfeld's and Voronoi's, in our DFT code", "nearest_atoms_of_the_replaced_atom_Å": {"S": [2.51, 2.53, 2.53, 3.12]}, "by_charge": {"+2": {"is_settled": false, "nearest_atoms_Å": {"S": [2.63, 2.69, 2.76, 2.9, 2.92, 3.17, 3.24]}, "guest_off_its_site_Å": 0.51, "largest_move_of_a_host_atom_Å": 0.91, "the_cell's_moment_μB": 0, "highest_filled_orbital": {"eV": -0.14, "percent_on_the_guest": 0}, "lowest_empty_orbital": {"eV": 2.04, "percent_on_the_guest": 2}}, "0": {"is_settled": false, "nearest_atoms_Å": {"S": [2.63, 2.65, 2.65, 3.06, 3.09, 3.12]}, "guest_off_its_site_Å": 0.13, "largest_move_of_a_host_atom_Å": 0.08, "the_cell's_moment_μB": 0, "highest_filled_orbital": {"eV": -0.21, "percent_on_the_guest": 0}, "lowest_empty_orbital": {"eV": 2.2, "percent_on_the_guest": 5}}, "-2": {"is_settled": false, "nearest_atoms_Å": {"S": [2.63, 2.67, 2.68, 3.01, 3.03, 3.12]}, "guest_off_its_site_Å": 0.22, "largest_move_of_a_host_atom_Å": 0.6, "the_cell's_moment_μB": 0, "highest_filled_orbital": {"eV": 0.76, "percent_on_the_guest": 0}, "lowest_empty_orbital": {"eV": 2.08, "percent_on_the_guest": 6}}}}, "DD-RSH-CAM": {"moments_and_shares": "Hirshfeld's and Voronoi's, in our DFT code", "nearest_atoms_of_the_replaced_atom_Å": {"S": [2.51, 2.53, 2.53, 3.12]}, "by_charge": {"+2": {"is_settled": false, "nearest_atoms_Å": {"S": [2.63, 2.69, 2.76, 2.9, 2.93, 3.17, 3.24]}, "guest_off_its_site_Å": 0.51, "largest_move_of_a_host_atom_Å": 0.91, "the_cell's_moment_μB": 0, "highest_filled_orbital": {"eV": -0.15, "percent_on_the_guest": 0}, "lowest_empty_orbital": {"eV": 2.01, "percent_on_the_guest": 2}}, "0": {"is_settled": false, "no_atom_moved_in_this_functional": true, "nearest_atoms_Å": {"S": [2.63, 2.65, 2.66, 3.07, 3.11, 3.12]}, "guest_off_its_site_Å": 0.12, "largest_move_of_a_host_atom_Å": 0.09, "the_cell's_moment_μB": 0, "highest_filled_orbital": {"eV": -0.22, "percent_on_the_guest": 0}, "lowest_empty_orbital": {"eV": 2.18, "percent_on_the_guest": 6}}, "-2": {"is_settled": false, "nearest_atoms_Å": {"S": [2.63, 2.68, 2.68, 3.01, 3.03, 3.12]}, "guest_off_its_site_Å": 0.23, "largest_move_of_a_host_atom_Å": 0.59, "the_cell's_moment_μB": 0, "highest_filled_orbital": {"eV": 0.76, "percent_on_the_guest": 0}, "lowest_empty_orbital": {"eV": 2.06, "percent_on_the_guest": 6}}}}}, "structure": {"host": {"relaxed_in": "r²SCAN+rVV10", "relaxed_by": "our DFT code", "cell": {"a": 11.467, "b": 3.841, "c": 11.223}, "sites": [["Sb", "4c", 0.029, 0.25, 0.1735], ["Sb", "4c", 0.3524, 0.25, 0.9652], ["S", "4c", 0.0497, 0.25, 0.6223], ["S", "4c", 0.2047, 0.25, 0.3092], ["S", "4c", 0.3759, 0.25, 0.561]], "starting_structure": "a calculated one from the Materials Project"}, "defect_in_r²SCAN+rVV10": {"supercell_vectors_Å": [[0.0, 0.0, -11.223], [0.0, -11.467, 0.0], [-11.522, 0.0, 0.0]], "the_16_nearest_atoms_from_the_guest_by_charge_Å": {"+2": [["S", 1.88, 1.46, 1.19], ["S", -1.86, 1.83, 0.68], ["S", -0.77, 2.51, -0.97], ["S", -0.14, -1.24, 2.59], ["S", 1.75, -0.51, -2.31], ["S", -2.06, -0.45, -2.34], ["S", -0.15, -3.19, -0.21], ["Sb", 3.77, 0.38, -0.03], ["Sb", -4.04, 0.41, -0.31], ["Sb", 1.81, -0.13, 3.77], ["Sb", 1.91, 1.7, -3.38], ["Sb", -2.14, 1.82, -3.32], ["Sb", -0.13, -1.61, -4.16], ["Sb", -2.07, -0.11, 4.04], ["Sb", 1.79, -3.91, 1.55], ["Sb", -2.1, -3.86, 1.56]], "0": [["S", -0.02, 2.16, -1.55], ["S", 1.99, 1.2, 1.3], ["S", -1.99, 1.2, 1.31], ["S", 1.89, -0.78, -2.28], ["S", -0.04, -1.64, 2.62], ["S", -1.93, -0.79, -2.3], ["S", -0.03, -3.6, -0.19], ["Sb", 3.86, 0.13, 0.01], ["Sb", -3.87, 0.13, 0.02], ["Sb", 1.89, 1.49, -3.27], ["Sb", -1.92, 1.49, -3.27], ["Sb", 1.9, -0.55, 3.89], ["Sb", -1.97, -0.54, 3.88], ["Sb", -0.01, 3.81, 2.34], ["Sb", -0.03, -1.91, -4.08], ["S", 3.84, 2.14, -1.53]], "-2": [["S", -0.05, 2.23, -1.45], ["S", 1.96, 1.29, 1.34], ["S", -2.0, 1.24, 1.33], ["S", 1.87, -0.67, -2.25], ["S", -1.96, -0.7, -2.19], ["S", -0.07, -1.53, 2.68], ["S", -0.02, -3.49, -0.28], ["Sb", 3.82, 0.23, 0.07], ["Sb", -3.89, 0.18, 0.1], ["Sb", -1.96, 1.57, -3.19], ["Sb", 1.83, 1.76, -3.23], ["Sb", 0.02, -1.76, -3.99], ["Sb", 1.86, -0.4, 3.95], ["Sb", -2.01, -0.41, 3.92], ["S", 3.81, 2.25, -1.46], ["Sb", -0.13, 4.01, 2.45]]}}}, "notes": {"on all the methods": ["Charges from +2 to −2 were calculated, in a supercell of 60 atoms whose images lie 11.2 Å apart. There, at one mean-value k-point, away from Γ, VASP relaxed 73 defect structures with PBEsol, and then, with r²SCAN+rVV10, the best at each charge that the defect held. A relaxation stops, often at its first step in the second functional, once it is predicted to gain under 4 meV more in the first or 8 meV in the second (16 after its first step), and that gain is counted. One that runs out of steps may have up to 50 meV left. The size correction (after Kumagai and Oba) uses a static permittivity of 11 to 126 by axis. Of the structures in PBEsol, 28 began from random distortions on the reported site, at charges of +2, 0 and −2, and twelve of these came to no usable end. Where PBEsol left other forms near the best there, the lowest few were relaxed in r²SCAN+rVV10 too. Last, two in PBEsol began from the best structure of a nearby charge. That stage found no clearly lower state that is counted. Since the first supercell's size can decide between close structures, one more of them, at a charge of −2, was relaxed in r²SCAN+rVV10 in a larger one too. No clearly lower state came of that. Each of two sites of Sb had its own search through the charges. The numbers here are for the site Sb1, on which the defect costs least in r²SCAN+rVV10, to within 0.1 eV, in mid-gap.", "Spin–orbit coupling is left out, and could move a level in the 6p shell of Bi by half an eV or more, though hardly one in its 6s shell. That near the valence-band top, and at so high a charge, (+2/0) may not lie in the gap at all, given the error of the correction for the cell's size.", "The levels on the other site are only for information, and are from r²SCAN+rVV10's energies in the first supercell, counted from HSE06's valence-band top. On Sb2 it costs 0.01 eV more in mid-gap, and has (+2/0) at 0.15 eV; (0/−2) unsettled at 1.52 eV. So a lower state on another site may have been missed.", "An electron that might trap itself beside it wasn't sought.", "Only the nearest neighbours are listed, so longer bonds may be left out.", "An element's sites are numbered in the order in which the structure lists them.", "Every value leaves out spin–orbit coupling, which in r²SCAN+rVV10 narrows the host's gap by 0.06 eV (4%).", "The host was relaxed with its symmetry kept. On a coarser k-mesh that both codes took, VASP's gap with the supercell's PAW files differs from our DFT code's in HSE06 by −0.042 eV (−2.3%), and in DD-RSH-CAM by −0.082 eV (−4.5%). The conduction-band bottom is set by our DFT code's gap, so depths below it from VASP's cells would change by as much against VASP's own.", "DD-RSH-CAM's share of exact exchange comes from the electronic permittivity in r²SCAN, and wasn't made self-consistent. Fitted to the screening in the random-phase approximation on r²SCAN's bands, its inverse range is 1.24 Å⁻¹.", "The search can still miss a lower structure. In 91 settled defects of a random sample, twelve further random starting structures at each charge that they held lowered the least energy at some Fermi level by over 0.1 eV in 11, in r²SCAN's first supercell. The median of those falls was 0.4 eV (17% of the gap), and the largest 1.9 eV. Counting unstable charges too, 27 of 424 states fell by over 0.1 eV. This record's values include no such further random structures.", "To scale any error here, 0.1 eV is 5.5% of this crystal's gap in HSE06. The tests and other runs of ours that the methods' notes cite mostly used earlier builds of the programs."], "on r²SCAN+rVV10": ["Aligned by the mean electrostatic potential, HSE06's valence-band top lies 0.23 eV below r²SCAN+rVV10's, and its conduction-band bottom 0.15 eV above r²SCAN+rVV10's, whose gap is 1.45 eV with the supercell's settings. Unless it is said below, a deep level stays put while those edges move, so its depth changes by that edge's shift.", "With r²SCAN+rVV10, VASP also relaxed the states that are stable or nearly so in a larger supercell, of 120 atoms whose images lie 16.0 Å apart, and corrected them likewise. That changed their energies by −0.09 eV at +2, −0.01 eV at 0 and +0.06 eV at −2. In that cell they and the perfect crystal were last relaxed with four k-points in place of one, which by itself changed their energies by up to 0.01 eV. The results include those changes, while the structures are the first cell's. Any other charge takes the change of the nearest one that was repeated. Counting from the valence-band top, the first cell alone gave (+2/0) at 0.23 eV; (0/−2) unsettled at 1.60 eV.", "The level (+2/0) takes more than one electron at once, and there the charge +1 lies at most 0.27 eV higher (which is what a free hole adds to the charge of 0), so the size of any negative U isn't known. The level (0/−2) is where those two charges cross, but the charge −1 may be stable between them, since its hole might trap itself in so polar a crystal, and no distortion that would trap it was calculated. The charge of 0 may not be stable at all, since the state at a charge of −1 may lie lower.", "At a charge of 0, it has 6 S at 2.66 to 3.10 Å, where Sb had 6 S at 2.53 to 3.16 Å. At a charge of +2, it has 7 S at 2.66 to 3.20 Å, where Sb had 5 S at 2.53 to 3.12 Å, and lies 0.5 Å off the site, and one S atom has moved 0.9 Å off its site, and two S have formed a bond of 2.09 Å. At a charge of −2, it has 6 S at 2.66 to 3.09 Å, where Sb had 6 S at 2.53 to 3.16 Å.", "These further numbers aren't settled. With a calculated band mass of 0.66 free-electron masses, a hydrogen-like model would bind the hole at a charge of −1 by roughly 0.016 eV.", "With the Fermi level less than 0.27 eV above the valence-band top, or less than 0.19 eV below the conduction-band bottom, its energy is below zero, so it would form until it had pushed the Fermi level back.", "By this method, the last two electrons at a charge of −2 leave the spin as it was, and this Bi's bonds about as long. So they may be a pair that the perfect crystal would trap too, which wasn't calculated, and that charge may not be the defect's own.", "The chemical potentials rest on energies at 0 K in r²SCAN+rVV10, by our DFT code, of the elements, the host and any competing phases, each relaxed within its symmetry and searched for lower magnetic states in small cells. Those phases were picked from lists of known and predicted crystals by earlier calculations and learned potentials' estimates, so one may have been missed. Unmeasured cells that seem to be only the host with a little of the guest weren't counted.", "The formation energy depends only on the difference between the two chemical potentials, and other pairs may give the same."], "on HSE06": ["Our DFT code then relaxed the perfect cell and three of the defect's structures in HSE06, on the same lattice but without dispersion forces. The perfect cell's atoms moved by up to 0.03 Å, which gained 0.14 eV, and the defect's structures were given the same moves beforehand. The valence-band top and the gap of 1.84 eV are HSE06's by our DFT code for the crystal's own cell, whose atoms were relaxed likewise, but on a k-mesh and with its symmetry kept. That widened the gap by 0.01 eV.", "At each structure's end our DFT code searched for a lower electronic state, with the net spin free. The atoms were held in that search, so it can miss a state that is lower only once they have moved. For the states that count it found none more than 0.03 eV lower.", "With r²SCAN+rVV10, VASP also relaxed the states that are stable or nearly so in a larger supercell, of 120 atoms whose images lie 16.0 Å apart, and corrected them likewise. That changed their energies by −0.09 eV at +2, −0.01 eV at 0 and +0.06 eV at −2. In that cell they and the perfect crystal were last relaxed with four k-points in place of one, which by itself changed their energies by up to 0.01 eV. HSE06 wasn't run in that cell, and its energies at those charges are given the same changes. Any other charge takes the change of the nearest one that was repeated.", "As the Fermi level rises through the gap, the defect's charge seems to go from +2 to 0, then −2. (+2/0) isn't settled, and came out 0.30 eV above the valence-band top and 1.54 eV below the conduction-band bottom. It takes more than one electron at once, and there the charge +1 lies at most 0.30 eV higher (which is what a free hole adds to the charge of 0), so the size of any negative U isn't known. (0/−2) isn't settled: at a charge of −1, its hole might trap itself in so polar a crystal, and no distortion that would trap it was calculated. Whatever that state's energy, the charges 0 and −2 cross 1.71 eV above the valence-band top and 0.13 eV below the conduction-band bottom. The charge of 0 may not be stable at all, since the state at a charge of −1 may lie lower.", "Counting from the valence-band top, the study from r²SCAN+rVV10's energies, in HSE06's gap of 1.83 eV on r²SCAN's structure, has (+2/0) at 0.27 eV; (0/−2) unsettled at 1.64 eV.", "At a charge of 0, it has 6 S at 2.63 to 3.12 Å, where Sb had 6 S at 2.50 to 3.20 Å. At a charge of +2, it has 6 S at 2.63 to 3.17 Å, where Sb had 4 S at 2.50 to 3.13 Å, and lies 0.5 Å off the site, and one S atom has moved 0.9 Å off its site, and two S have formed a bond of 2.09 Å. At a charge of −2, it has 6 S at 2.63 to 3.12 Å, where Sb had 6 S at 2.50 to 3.20 Å.", "The defect's own relaxation in HSE06 gained 0.02 eV at +2, 0.00 eV at 0 and 0.03 eV at −2."], "on DD-RSH-CAM": ["Our DFT code then relaxed the perfect cell and three of the defect's structures in DD-RSH-CAM, on the same lattice but without dispersion forces. The perfect cell's atoms moved by up to 0.03 Å, which gained 0.10 eV, and the defect's structures were given the same moves beforehand. The valence-band top and the gap of 1.81 eV are DD-RSH-CAM's by our DFT code for the crystal's own cell, whose atoms were relaxed likewise, but on a k-mesh and with its symmetry kept. That widened the gap by 0.01 eV. DD-RSH-CAM's share of exact exchange falls from 100% at short range to 9% at long range, which is the inverse of the crystal's electronic permittivity, and is half way between at 0.4 Å.", "At each structure's end our DFT code searched for a lower electronic state, with the net spin free. The atoms were held in that search, so it can miss a state that is lower only once they have moved. For the states that count it found none more than 0.03 eV lower.", "With r²SCAN+rVV10, VASP also relaxed the states that are stable or nearly so in a larger supercell, of 120 atoms whose images lie 16.0 Å apart, and corrected them likewise. That changed their energies by −0.09 eV at +2, −0.01 eV at 0 and +0.06 eV at −2. In that cell they and the perfect crystal were last relaxed with four k-points in place of one, which by itself changed their energies by up to 0.01 eV. DD-RSH-CAM wasn't run in that cell, and its energies at those charges are given the same changes. Any other charge takes the change of the nearest one that was repeated.", "As the Fermi level rises through the gap, the defect's charge seems to go from +2 to 0, then −2. (+2/0) isn't settled, and came out 0.30 eV above the valence-band top and 1.51 eV below the conduction-band bottom. It takes more than one electron at once, and there the charge +1 lies at most 0.30 eV higher (which is what a free hole adds to the charge of 0), so the size of any negative U isn't known. (0/−2) isn't settled: at a charge of −1, its hole might trap itself in so polar a crystal, and no distortion that would trap it was calculated. Whatever that state's energy, the charges 0 and −2 cross 1.68 eV above the valence-band top and 0.13 eV below the conduction-band bottom. The charge of 0 may not be stable at all, since the state at a charge of −1 may lie lower.", "Counting from the valence-band top, the study from r²SCAN+rVV10's energies, in HSE06's gap of 1.8 eV, has (+2/0) at 0.27 eV; (0/−2) unsettled at 1.64 eV. That puts (+2/0) 1.55 eV below HSE06's conduction-band bottom.", "At a charge of 0, it has 6 S at 2.63 to 3.12 Å, where Sb had 6 S at 2.50 to 3.20 Å. At a charge of +2, it has 6 S at 2.63 to 3.17 Å, where Sb had 5 S at 2.50 to 3.13 Å, and lies 0.5 Å off the site, and one S atom has moved 0.9 Å off its site, and two S have formed a bond of 2.09 Å. At a charge of −2, it has 6 S at 2.63 to 3.12 Å, where Sb had 6 S at 2.50 to 3.20 Å.", "The defect's own relaxation in DD-RSH-CAM gained 0.02 eV at +2, 0.00 eV at 0 and 0.02 eV at −2."]}, "run_times": ["HSE06 single point, with a search for lower states, in our DFT code (60 atoms): 132 s on 8 vCPUs (AMD EPYC).", "HSE06 relaxation, with a search for lower states, in our DFT code (60 atoms): 11 s on one H100.", "HSE06 band edges of the host in our DFT code, 2 runs (20 atoms): 21 to 49 s each on 16 vCPUs (AMD EPYC, Intel Xeon).", "HSE06 relaxation of the host's own cell in our DFT code (20 atoms): 162 s on 8 vCPUs (Intel Xeon).", "HSE06 relaxation, with a search for lower states, in our DFT code, 3 runs (60 atoms): 231 to 531 s each on 8 vCPUs (Intel Xeon).", "DD-RSH-CAM single point, with a search for lower states, in our DFT code (60 atoms): 189 s on 8 vCPUs (AMD EPYC).", "DD-RSH-CAM relaxation, with a search for lower states, in our DFT code, 4 runs (60 atoms): 157 to 584 s each on 8 vCPUs (AMD EPYC, Intel Xeon).", "DD-RSH-CAM band edges of the host in our DFT code, 2 runs (20 atoms): 25 to 55 s each on 16 vCPUs (AMD EPYC, Intel Xeon).", "DD-RSH-CAM relaxation of the host's own cell in our DFT code (20 atoms): 129 s on 8 vCPUs (AMD EPYC).", "HSE06 single point of a reference in our DFT code, 2 runs (2 atoms): 16 to 18 s each on 8 vCPUs (AMD EPYC).", "r²SCAN+rVV10 single point, with a search for lower states, in our DFT code, 4 runs (60 atoms): 54 to 126 s each on 8 vCPUs (Intel Xeon).", "r²SCAN+rVV10 single point of a reference in our DFT code, 2 runs (2 atoms): 6 s each on 8 vCPUs (Intel Xeon)."]}